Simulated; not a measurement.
{"formula": "SrZnAl", "space_group": "Pnma", "property": "orbital make-up of the electronic states", "method": {"name": "r²SCAN, with Löwdin's projections of the states", "program": "our DFT code", "known_error": "In our tests on 61 crystals, our DFT code and VASP agreed within 0.05 eV on a centre and 1 point on a share nine times in ten, but another choice of orbitals often changes a share by 10 to 60% of itself, and typically moves a centre by 0.1 eV, or by 0.3 for an early metal's d and 0.7 for a metal's p."}, "notes": ["Our DFT code projects the states on free atoms' orbitals, made orthogonal by Löwdin's method, and our own script averages over energy, so counts and shares are approximate.", "A shell's centre is the mean energy of the middle 80% of its filled states, over all its element's atoms, and its marks are the means around their 10% and 90% points. Its count includes its share of the bonds, so a formally empty shell has one too.", "In our tests against measurement (in arXiv:1505.05245 and arXiv:2007.11150), r²SCAN put the d states of Zn and Cd 1.6 to 3.2 eV too high.", "Energies are from the Fermi level, and states are counted down to −17 eV. A shell may have gaps between its marks, so its centre is a mean and needn't be a level. Weight in a distant band can pull a mark far out, and the centre too.", "Densities of states are of both spins, and are converged to about 5%, except beside narrow peaks and in dips. Those at the Fermi level are averaged over about 0.1 eV, so beside a steep edge they take in its tail.", "The rest of the states lies in shells that aren't named, such as most elements' outer s, or in no orbital, as between the atoms. Most metals' empty p shells aren't projected on, so their neighbours' counts and shares take in part of that weight.", "The empty d shell of Sr is projected on for the shares, and not for the counts.", "The d shell of Sr is wide enough to take in part of the neighbours' states, so its weight at the Fermi level can be too high."], "structure": {"cell": {"a": 7.78, "b": 4.66, "c": 8.016}, "sites": [["Sr", "4c", 0.0051, 0.25, 0.1963], ["Zn", "4c", 0.3123, 0.25, 0.9117], ["Al", "4c", 0.1774, 0.25, 0.5822]], "relaxed_in": "r²SCAN", "starting_structure": "a calculated one from the Alexandria database"}, "values": {"filled_shells": {"Zn 3d": {"electrons_per_atom": 10.0, "centre_eV": -7.17, "lower_mark_eV": -7.3, "upper_mark_eV": -7.1}, "Al 3p": {"electrons_per_atom": 3.2, "centre_eV": -1.63, "lower_mark_eV": -4.9, "upper_mark_eV": -0.3}}, "states_at_the_fermi_level_per_eV_per_atom": 0.59, "mean_states_per_eV_per_atom_in_ranges_from_the_fermi_level": {"−1.5 to 0 eV": 0.58, "−0.3 to 0 eV": 0.59, "0 to 0.3 eV": 0.45, "0 to 1.5 eV": 0.41}, "shares_at_the_fermi_level_percent": {"Al 3p": 47, "Sr 4d": 38, "Zn 3d": 1, "the rest": 15}, "states_at_the_fermi_level_per_eV_per_atom_of_its_element": {"Sr 4d": 0.67, "Zn 3d": 0.013, "Al 3p": 0.84}}, "ground_state": {"method": "r²SCAN", "program": "our DFT code", "energy_above_hull_meV_per_atom": 20, "magnetic_order": "none"}, "notes_on_the_results": {"notes": ["Within 1.5 eV of the Fermi level the density of states, per eV and atom and averaged over about 0.1 eV, is highest (0.78) at +1.30 eV. Within 1.5 eV of the Fermi level it is lowest (0.18) at +0.85 eV."]}, "run_times": {"this_property": ["Our DFT code, r²SCAN single point with density of states, 2 runs (12 atoms, 200 k-points, 1,008-point k-mesh for the density of states): 23 to 29 s each on 16 vCPUs (AMD EPYC).", "Of these, the runs added for the analysis of the shells (methods run: r²SCAN) used 6.1 vCPU-minutes.", "Of these, the runs added for the analysis of the Fermi level (methods run: r²SCAN) used 7.7 vCPU-minutes.", "A calculation may also rest on runs that weren't added for it."]}}